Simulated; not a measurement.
{"formula": "Ge", "crystal": "Ge", "space_group": "Fd-3m", "property": "how much a point defect lowers the lattice thermal conductivity", "of": {"defect": "Pt on Ge's site", "site": "8a (0.125, 0.125, 0.125)", "charge": 0, "unpaired_electrons": 0, "guest's_distance_from_that_site_in_r²SCAN_Å": 0.13, "masses_amu": {"Pt": 195.1, "Ge": 72.6}, "1e20_per_cm3_as_percent_of_the_atoms": 0.23}, "series": ["Defects on Ge's site in Ge, at a charge of 0, as scatterers of heat", "Pt on Ge's site in Ge, at each charge, as a scatterer of heat", "Pt on Ge's site in different crystals, at a charge of 0, as a scatterer of heat"], "method": {"programs": "VASP 6.6.1 for the forces, phono3py 4.13 for three-phonon scattering and the Boltzmann equation, FourPhonon 1.3 for four-phonon scattering, and our own scripts for the sum over the three lowest branches, isotope scattering (by Tamura's formula), relaxations, force constants and T-matrix", "steps": ["The defect's spin and starting structure were taken from a separate search of ours in VASP, among several structures. By that search's energies in r²SCAN, set against HSE06's band edges, this is its stable charge for Fermi levels from 0 to 0.48 eV above the valence-band top, in a gap of 0.76 eV.", "It was relaxed in r²SCAN in supercells of 64 and 216 sites, and from r²SCAN's structure in HSE06 and in PBEsol in 64, each at that method's own lattice constants. Since one k-point can distort a defect in the small supercell, r²SCAN relaxed it there with 4 symmetric ones, and the force that one alone then leaves was taken out of the other two methods' relaxations. Its distances and stretching constants are given for the large supercell in r²SCAN, and for the small one in the other two.", "In each of those, force constants were calculated for the guest and its first neighbours, and for any far-moved or spin-bearing atoms and their neighbours, by moves of ±0.02 Å, with symmetry used for equivalent atoms. In r²SCAN's small supercell that was done for the nearest 17 atoms, out to about the second neighbours, and every method takes the outer ones' part from there. HSE06 and PBEsol take the change from the small supercell to the large one from r²SCAN. Further out, to about 11 Å, the change in the force constants comes from the defect's strain and the pure crystal's third-order constants.", "Each phonon's rate of scattering is the T-matrix's, which holds to all orders for one defect in an endless crystal (after Mingo and others, 2010). It's averaged over the defect's orientations, multiplied by the concentration, and added to the phonon's other rates. A rate that is given for a frequency is a weighted mean over the phonons within about 12% of it, each scaled to it as the fourth power (or within about 20% and as the square, for the pure crystal's). So near a sharp resonance it can be far from the rate at that very frequency. Mass and bonds interfere, so their separate parts don't add up to the whole. A resonance here is a frequency at which one scattering channel's phase shift rises through an odd multiple of π/2, where that channel scatters as strongly as it can. It may be sharp or very broad, and is counted only if the shift goes on by at least 0.1π before it falls back. The shifts are found with the crystal's spectrum smoothed over about 0.2% of its highest frequency, so a resonance that needs a sharper feature of that spectrum, such as a flat band's edge, isn't counted. In 200 tests on coarser grids of frequencies and wavevectors, 96% gave the same result within 3%. In the others the lowest resonance moved by up to 60%, or was found on only one grid.", "The pure crystal was relaxed in each method, at 0 K and with no thermal expansion. HSE06's was relaxed in r²SCAN with the hybrid's change in the forces and stress added, as found in a supercell of 64 atoms.", "Its harmonic force constants come from moving each atom by ±0.02 Å, in r²SCAN in a supercell of 216 atoms. HSE06's and PBEsol's are those, plus the method's own difference from r²SCAN in 64 atoms. Each supercell has one k-point, away from Γ, and a cutoff of 420 eV. The host's Ge has its d shell in the PAW core.", "Its third- and fourth-order constants were fitted to the forces in small, randomly shaken supercells, in r²SCAN and in PBEsol. HSE06 has no fit of its own. It takes r²SCAN's, with the third order multiplied by 1.01, the ratio of the two methods' cubic forces in one shaken supercell.", "The conductivity is the lattice's alone, with three-phonon, four-phonon and natural isotope scattering, and is a mean over directions unless one is named. Relaxation times were summed over a mesh of 29,791 wavevectors, except in the three lowest branches, which our own script summed over 6,000 distinct ones that crowd towards Γ. There the three- and four-phonon rates are interpolated, with the three-phonon ones near Γ calculated on meshes two and four times as fine. For longer waves than were calculated, both are taken to fall as the square of the frequency. What the full solution of the Boltzmann equation adds to the relaxation times' result was taken from a mesh of 9,261 wavevectors, and the tunnelling between branches was added."], "known_error": "This method missed our pass mark against measurements at 300 K. For 11 impurities that give few free carriers, r²SCAN's added thermal resistivity is typically off by a factor of 1.6, either way, where the mark was 1.5. The worst three are off by 2.5 to 3, and the conductivity itself typically by 22%. Of 21 pairs of their samples that differ clearly, 15 are in the right order. A twelfth impurity gave no result. The change in the force constants is cut off beyond the nearest atoms, in every method alike. Against r²SCAN's own forces for a frozen sound wave, on ten dopants, that put the bonds' part of the scattering off by about 10% in the middle of the acoustic band, and by a typical factor of 1.5 (2.7 at worst) at the lowest frequencies tested, either way. Against published calculations of 12 defects, r²SCAN's added resistivity is within 40% for nine. For three shallow dopants it's about two to four times smaller than theirs, which we haven't explained."}, "results": {"r²SCAN": {"mean_conductivity_at_300_K_W_per_m_K": {"pure": 57.9, "1e17 per cm³": 56.0, "1e18 per cm³": 50.4, "1e19 per cm³": 36.8, "1e20 per cm³": 16.0, "1e21 per cm³": 3.76}, "defects_per_cm3_that_lower_it_by": {"a tenth": 6.2e+17, "half": 2.4e+19}, "with_1e20_defects_per_cm3": {"fall_at_300_K_percent": 72, "added_thermal_resistivity_at_300_K_m_K_per_kW": 45, "conductivity_at_300_K_with_part_of_the_scattering_W_per_m_K": {"the change of mass alone": 37.6, "the change of the bonds alone": 19.9}, "other_conductivities_W_per_m_K": {"at 200 K": {"pure": 90.7, "with_defects": 19.1}, "at 400 K": {"pure": 42.4, "with_defects": 13.9}, "at 600 K": {"pure": 27.0, "with_defects": 10.9}, "with boundaries that limit free paths to 20 nm, at 300 K": {"pure": 8.64, "with_defects": 5.97}, "with boundaries that limit free paths to 100 nm, at 300 K": {"pure": 19.9, "with_defects": 10.0}, "with boundaries that limit free paths to 1000 nm, at 300 K": {"pure": 37.5, "with_defects": 13.0}}, "below_which_half_of_the_heat_is_carried_by_relaxation_times_at_300_K": {"frequency_THz": {"pure": 1.7}, "free_path_nm": {"pure": 270}}, "mean_scattering_rates_of_phonons_at_300_K_per_ns": {"0.5 THz": {"by_the_defects": 10, "by_their_mass_alone": 0.033, "by_their_bonds_alone": 8.9, "in_the_pure_crystal": 0.72}, "1 THz": {"by_the_defects": 110, "by_their_mass_alone": 0.78, "by_their_bonds_alone": 170, "in_the_pure_crystal": 3.2}, "1.5 THz": {"by_the_defects": 44, "by_their_mass_alone": 11, "by_their_bonds_alone": 35, "in_the_pure_crystal": 8.7}, "2 THz": {"by_the_defects": 100, "by_their_mass_alone": 65, "by_their_bonds_alone": 45, "in_the_pure_crystal": 21}, "3 THz": {"by_the_defects": 77, "by_their_mass_alone": 23, "by_their_bonds_alone": 68, "in_the_pure_crystal": 58}, "4 THz": {"by_the_defects": 27, "by_their_mass_alone": 9.6, "by_their_bonds_alone": 14, "in_the_pure_crystal": 55}}}, "lowest_resonance": {"frequency_THz": 0.77}, "the_guest's_neighbours": [{"to": "1 Ge", "distance_Å": 2.38, "stretching_constant_eV_per_Å2": 9.6}, {"to": "3 Ge", "distance_Å": 2.4, "stretching_constant_eV_per_Å2": 8.1}], "Ge's_neighbours_in_the_pure_crystal": [{"to": "4 Ge", "distance_Å": 2.46, "stretching_constant_eV_per_Å2": 6.8}], "principal_stiffnesses_against_moving_that_atom_alone_eV_per_Å2": {"Pt": [12.2, 12.2, 16.8], "Ge in the pure crystal": [11.7, 11.7, 11.7]}}, "HSE06": {"no_result": "By the symmetry of its structure in HSE06, some of the guest's principal stiffnesses should be equal, but they came out 34% apart. So the force constants that HSE06 takes from r²SCAN don't fit that structure, and no values are given."}, "PBEsol": {"no_result": "By the symmetry of its structure in PBEsol, some of the guest's principal stiffnesses should be equal, but they came out 33% apart. So the force constants that PBEsol takes from r²SCAN don't fit that structure, and no values are given."}}, "agreement": "Fewer than two methods gave a result, so there's nothing to compare.", "structure": {"host": {"cell_in_Å": {"r²SCAN": {"a": 5.68}, "HSE06": {"a": 5.675}, "PBEsol": {"a": 5.701}}, "sites_in_r²SCAN": [["Ge", "8a", 0.125, 0.125, 0.125]], "origin_choice": 2, "starting_structure": "a measured one from the Crystallography Open Database"}, "the_guest's_place_in_r²SCAN_as_fractions_of_the_cell": [0.111, 0.138, 0.138], "nearby_atoms_in_r²SCAN_in_Å_from_the_guest_with_x_along_a_and_y_in_the_plane_of_a_and_b": [["Pt", 0.0, 0.0, 0.0], ["Ge", -1.38, 1.38, 1.38], ["Ge", 1.47, -1.47, 1.19], ["Ge", 1.47, 1.19, -1.47], ["Ge", -1.19, -1.47, -1.47], ["Ge", -2.71, -2.87, -0.07], ["Ge", -2.79, -0.03, 2.8], ["Ge", 2.87, 2.71, -0.07], ["Ge", 0.07, 2.72, -2.87], ["Ge", -2.71, -0.07, -2.87], ["Ge", -2.79, 2.8, -0.03], ["Ge", 0.07, -2.87, 2.71], ["Ge", 2.87, -0.07, 2.71], ["Ge", 0.03, 2.8, 2.8], ["Ge", 0.09, -2.94, -2.94], ["Ge", 2.94, -0.09, -2.94], ["Ge", 2.94, -2.94, -0.09]]}, "notes": {"on all the methods": ["These values are for this defect alone, spread at random, with no clusters or precipitates. The higher concentrations may be far more than the crystal can dissolve.", "Spin–orbit coupling is left out.", "In r²SCAN, the added resistivity at 1e20 per cm³ changes by 1.6% without the finest mesh of wavevectors, by relaxation times, and by 4.9% if the second neighbours' own force constants come from the strain alone.", "The pure crystal's band gap closes, or nearly so, at Γ in PBEsol. The supercells' k-points avoid Γ, and have a gap.", "The pure crystal's own force constants and scattering rates were calculated once beforehand, in 178 core-hours, which the runs below leave out."]}, "run_times": ["r²SCAN relaxation in VASP, 2 runs (64 to 216 atoms): 517 to 926 s each on 32 vCPUs (AMD EPYC, Intel Xeon).", "r²SCAN relaxation in VASP (64 atoms): 70 s on 16 vCPUs (AMD EPYC).", "r²SCAN force constants in VASP, 3 runs (64 atoms): 483 to 2,051 s each on 16 vCPUs (AMD EPYC, Intel Xeon).", "the change in the force constants, and the supercell's stability, 7 runs: 1 to 3 s each on 4 vCPUs (AMD EPYC, Intel Xeon).", "r²SCAN force constants in VASP, 3 runs (216 atoms): 1,093 to 1,929 s each on 32 vCPUs (AMD EPYC).", "the T-matrix, and the Boltzmann equation in phono3py, 3 runs: 335 to 543 s each on 16 vCPUs (AMD EPYC, Intel Xeon).", "the scattering's phase shifts, for any resonances, 3 runs: 81 to 88 s each on 16 vCPUs (AMD EPYC, Intel Xeon).", "HSE06 relaxation in VASP, 2 runs (64 atoms): 250 to 731 s each on 16 vCPUs (AMD EPYC, Intel Xeon).", "HSE06 force constants in VASP, 2 runs (64 atoms): 1,468 to 1,710 s each on 16 vCPUs (AMD EPYC, Intel Xeon).", "PBEsol relaxation in VASP, 2 runs (64 atoms): 76 to 89 s each on 16 vCPUs (AMD EPYC).", "PBEsol force constants in VASP, 2 runs (64 atoms): 219 to 231 s each on 16 vCPUs (AMD EPYC)."]}